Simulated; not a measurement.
{"formula": "Cs2Te2O5", "space_group": "Pbca", "property": "electric field gradients and quadrupole couplings", "method": {"name": "r²SCAN", "program": "dft", "known_error": "In our tests on 74 crystals, 83 quadrupole couplings of various elements lay typically 10% from the measured ones, and within 25% four times in five, though small ones can be far off."}, "notes": ["The gradients are for atoms at rest. Vzz is the tensor's principal value of largest size. A coupling is the size of eQVzz/h, for the isotope's tabulated quadrupole moment Q (Stone, IAEA, INDC(NDS)-0833, 2021). A site's number counts its element's sites in the structure's order.", "Spin–orbit coupling is left out, which can move the gradients at and beside Te. In our tests it moved some heavy elements' by next to nothing, and Bi's in Bi₂Se₃ by over half.", "The remaining notes are on the crystal's structure and ground state.", "The gap in r²SCAN is typically 20 to 30% too narrow, by our tests.", "With spin–orbit coupling a gap in r²SCAN is usually too narrow, so it needn't be nearer the real one than the gap without."], "caution": "Some of these results are doubtful; see the notes after them.", "values": {"sites": {"Cs1": {"Vzz_1e21_V_per_m2": -4.3, "asymmetry": 0.52, "isotope": "133Cs", "quadrupole_coupling_size_MHz": 0.357, "highest_NQR_line_MHz": 0.074}, "Cs2": {"Vzz_1e21_V_per_m2": -4.71, "asymmetry": 0.66, "isotope": "133Cs", "quadrupole_coupling_size_MHz": 0.391, "highest_NQR_line_MHz": 0.08}, "Te1": {"Vzz_1e21_V_per_m2": -50.1, "asymmetry": 0.88}, "Te2": {"Vzz_1e21_V_per_m2": -49.8, "asymmetry": 0.84}, "O1": {"Vzz_1e21_V_per_m2": 12.3, "asymmetry": 0.11, "Vzz_axis": "towards a neighbouring Te", "isotope": "17O", "quadrupole_coupling_size_MHz": 7.64, "highest_NQR_line_MHz": 2.29}, "O2": {"Vzz_1e21_V_per_m2": 12.3, "asymmetry": 0.09, "Vzz_axis": "towards a neighbouring Te", "isotope": "17O", "quadrupole_coupling_size_MHz": 7.64, "highest_NQR_line_MHz": 2.29}, "O3": {"Vzz_1e21_V_per_m2": 13.1, "asymmetry": 0.05, "Vzz_axis": "towards a neighbouring Te", "isotope": "17O", "quadrupole_coupling_size_MHz": 8.12, "highest_NQR_line_MHz": 2.44}, "O4": {"Vzz_1e21_V_per_m2": 11.2, "asymmetry": 0.12, "Vzz_axis": "towards a neighbouring Te", "isotope": "17O", "quadrupole_coupling_size_MHz": 6.92, "highest_NQR_line_MHz": 2.07}, "O5": {"Vzz_1e21_V_per_m2": 11.3, "asymmetry": 0.1, "Vzz_axis": "along a (towards a neighbouring Te)", "isotope": "17O", "quadrupole_coupling_size_MHz": 7.0, "highest_NQR_line_MHz": 2.1}}}, "structure": {"cell": {"a": 10.828, "b": 12.108, "c": 12.102}, "sites": [["Cs", "8c", 0.2153, 0.0044, 0.0047], ["Cs", "8c", 0.2485, 0.2473, 0.7528], ["Te", "8c", 0.0003, 0.2386, 0.4904], ["Te", "8c", 0.0041, 0.012, 0.2614], ["O", "8c", 0.0122, 0.6499, 0.6133], ["O", "8c", 0.0138, 0.6153, 0.3501], ["O", "8c", 0.0292, 0.611, 0.1109], ["O", "8c", 0.1685, 0.2289, 0.5063], ["O", "8c", 0.1727, 0.0016, 0.2713]], "relaxed_in": "r²SCAN", "starting_structure": "a calculated one from the Materials Project"}, "ground_state": {"method": "r²SCAN", "program": "dft", "energy_above_hull_meV_per_atom": 0, "magnetic_order": "none"}, "notes_on_the_results": {"notes": ["By Löwdin's projections, O1's p orbital along the axis of Vzz holds 1.45 electrons, and the two across it 1.78 each on average; O2's p orbital along the axis of Vzz holds 1.45 electrons, and the two across it 1.78 each on average; O3's p orbital along the axis of Vzz holds 1.44 electrons, and the two across it 1.81 each on average. These counts move charge from anions to cations, so they compare only between sites with like neighbours, and to about 0.03 electron. In our tests such counts followed large changes of a gradient, but not always those of about 10%.", "Where the asymmetry is near 1, Vzz's sign and axis say little.", "The remaining notes are on the crystal's structure and ground state.", "The ground state's band edges weren't searched for again with spin–orbit coupling, so its gap with that may be too wide."]}, "run_times": {"this_property": ["r²SCAN single point with electric field gradients (72 atoms, 36 k-points): 87 s on 16 vCPUs (Intel Xeon).", "r²SCAN single point (72 atoms, 36 k-points): 1.9 min on 16 vCPUs (Intel Xeon).", "Together these used 54 vCPU-minutes."]}}